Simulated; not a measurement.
{"material": "amorphous Hf₀.₇Sr₀.₃O₁.₀₃N₀.₄₄ on GaN", "family": "amorphous insulators on GaN and silicon carbide", "design": {"channel": "GaN", "host": "Hf", "guest": "Sr", "share": 0.3, "nitrogen": 0.3}, "what": "one periodic stack of amorphous Hf₀.₇Sr₀.₃O₁.₀₃N₀.₄₄ and GaN(0001), with two interfaces", "formula": "Ga120Hf31Sr13H18N142O51", "method": "Quenched from the melt with the learned potential PET-MAD, and partly relaxed in r²SCAN with the channel's inner planes held. The barriers use this stack's line-up, HSE06 edges for the channel, and dielectric-dependent PBE0 edges for the vibrating glass. The channel is two mirrored halves, whose backs are capped with hydrogen and face each other across a gap.", "check_against_measurements": {"summary": "Barriers for holes were compared with 18 photoemission values from three groups, mostly of simple oxides on GaN. A change of insulator within one group's values was 0.63 eV off, against 1.03 eV for predicting no change, but among the metal oxides alone it was hardly better than predicting no change. Barriers for electrons failed the same check (1.6 eV off, no better than no change), and oxynitrides, the interface's own dipole and the other properties are unchecked.", "properties": {"barrier for holes": {"bar": "missed, with an error in a change of 0.63 eV, where 0.5 was allowed and predicting no change gives 1.03", "least_change_taken_as_resolved": "0.65 eV"}}, "failed": {"barrier for electrons": "an error in a change of 1.63 eV, against a bar of 0.50 and 1.60 for predicting no change"}}, "known_limit": "Against 12 measured cases on GaN and SiC, ten of this method's conduction edges were within about 0.8 eV, as often high as low. MgO's was about 3 eV too low, and that of an oxide of Al and Ti 1.5 eV too high. So a change in the barrier for electrons between insulators was no better than predicting none.", "caveats": ["By our own rule, a cell is partly crystallised if its cations' strongest Bragg peak is over half a perfect crystal's. Glassy ones have 0.15 to 0.4 of it, and some lie between.", "The hybrid's gaps of these glasses can miss those of real films by about 2 eV either way. Silica's is 9.9 eV against a measured 8.9 (Afanas'ev and Stesmans, 2000), and MgO's barriers on GaN are 2.3 eV for holes and 0.1 for electrons, against a measured 1.2 and 2.8 (Supardan and colleagues, 2019)."], "against_photoemission": "This very pair wasn't compared. In the check's HfO₂ on GaN, the barrier for holes is 0.31 eV above the median of 2 series of measurements (whose values span 1.3 eV). Nitrogen moves the valence edge, and this design may miss by another amount.", "quench_ps": 13.8, "partly_crystallised": false, "strongest_bragg_peak_of_the_cations": 0.243, "barriers_ev": {"electrons": 2.148, "holes": -1.025}, "r2scan_gap_at_one_k_point_ev": 0.888, "largest_force_left_ev_angstrom": 0.123, "structure_from_learned_potential": {"lattice_angstrom": [[9.567, 5.524, 0.0], [-9.567, 5.524, 0.0], [0.0, 0.0, 48.152]], "sites_fractional": [["Ga", 0.0047, 0.5118, 0.5838], ["Ga", 0.1632, 0.8349, 0.5849], ["Ga", 0.0008, 0.0023, 0.5816], ["Ga", 0.1706, 0.341, 0.5867], ["Ga", 0.3344, 0.6732, 0.582], ["Ga", 0.3362, 0.1719, 0.5804], ["Ga", 0.4997, 0.509, 0.5819], ["Ga", 0.6633, 0.8375, 0.5831], ["Ga", 0.4957, 0.9989, 0.583], ["Ga", 0.6734, 0.3374, 0.5802], ["Ga", 0.8281, 0.6669, 0.5806], ["Ga", 0.8342, 0.1677, 0.5732], ["N", 0.1676, 0.673, 0.5692], ["N", 0.3305, 0.0012, 0.5695], ["N", 0.1677, 0.1736, 0.5703], ["N", 0.3297, 0.5027, 0.5695], ["N", 0.5004, 0.8376, 0.5687], ["N", 0.5045, 0.3399, 0.569], ["N", 0.6654, 0.6742, 0.5687], ["N", 0.833, 1.0, 0.5684], ["N", 0.6642, 0.1644, 0.5688], ["N", 0.8381, 0.5037, 0.5683], ["N", 0.9983, 0.8354, 0.5693], ["N", 0.0016, 0.3391, 0.5711], ["Ga", 0.1671, 0.6682, 0.5289], ["Ga", 0.3321, 0.999, 0.5289], ["Ga", 0.1668, 0.1683, 0.5291], ["Ga", 0.3327, 0.5003, 0.529], ["Ga", 0.5, 0.8336, 0.5285], ["Ga", 0.5004, 0.3347, 0.5284], ["Ga", 0.6662, 0.6675, 0.5284], ["Ga", 0.8328, 0.9969, 0.5274], ["Ga", 0.6636, 0.1657, 0.5274], ["Ga", 0.8349, 0.5009, 0.5281], ["Ga", 0.0008, 0.8334, 0.5287], ["Ga", 0.0038, 0.3375, 0.5284], ["N", 0.0, 0.5, 0.5155], ["N", 0.1667, 0.8333, 0.5155], ["N", 0.0, 0.0, 0.5155], ["N", 0.1667, 0.3333, 0.5155], ["N", 0.3333, 0.6667, 0.5155], ["N", 0.3333, 0.1667, 0.5155], ["N", 0.5, 0.5, 0.5155], ["N", 0.6667, 0.8333, 0.5155], ["N", 0.5, 0.0, 0.5155], ["N", 0.6667, 0.3333, 0.5155], ["N", 0.8333, 0.6667, 0.5155], ["N", 0.8333, 0.1667, 0.5155], ["Ga", 0.0, 0.5, 0.4748], ["Ga", 0.1667, 0.8333, 0.4748], ["Ga", 0.0, 0.0, 0.4748], ["Ga", 0.1667, 0.3333, 0.4748], ["Ga", 0.3333, 0.6667, 0.4748], ["Ga", 0.3333, 0.1667, 0.4748], ["Ga", 0.5, 0.5, 0.4748], ["Ga", 0.6667, 0.8333, 0.4748], ["Ga", 0.5, 0.0, 0.4748], ["Ga", 0.6667, 0.3333, 0.4748], ["Ga", 0.8333, 0.6667, 0.4748], ["Ga", 0.8333, 0.1667, 0.4748], ["N", 0.1667, 0.6667, 0.4615], ["N", 0.3333, 1.0, 0.4615], ["N", 0.1667, 0.1667, 0.4615], ["N", 0.3333, 0.5, 0.4615], ["N", 0.5, 0.8333, 0.4615], ["N", 0.5, 0.3333, 0.4615], ["N", 0.6667, 0.6667, 0.4615], ["N", 0.8333, 1.0, 0.4615], ["N", 0.6667, 0.1667, 0.4615], ["N", 0.8333, 0.5, 0.4615], ["N", 0.0, 0.8333, 0.4615], ["N", 1.0, 0.3333, 0.4615], ["Ga", 0.1667, 0.6667, 0.4209], ["Ga", 0.3333, 1.0, 0.4209], ["Ga", 0.1667, 0.1667, 0.4209], ["Ga", 0.3333, 0.5, 0.4209], ["Ga", 0.5, 0.8333, 0.4209], ["Ga", 0.5, 0.3333, 0.4209], ["Ga", 0.6667, 0.6667, 0.4209], ["Ga", 0.8333, 1.0, 0.4209], ["Ga", 0.6667, 0.1667, 0.4209], ["Ga", 0.8333, 0.5, 0.4209], ["Ga", 0.0, 0.8333, 0.4209], ["Ga", 1.0, 0.3333, 0.4209], ["N", 0.0, 0.5, 0.4076], ["N", 0.1667, 0.8333, 0.4076], ["N", 0.0, 0.0, 0.4076], ["N", 0.1667, 0.3333, 0.4076], ["N", 0.3333, 0.6667, 0.4076], ["N", 0.3333, 0.1667, 0.4076], ["N", 0.5, 0.5, 0.4076], ["N", 0.6667, 0.8333, 0.4076], ["N", 0.5, 0.0, 0.4076], ["N", 0.6667, 0.3333, 0.4076], ["N", 0.8333, 0.6667, 0.4076], ["N", 0.8333, 0.1667, 0.4076], ["Ga", 0.0, 0.5, 0.3669], ["Ga", 0.1667, 0.8333, 0.3669], ["Ga", 0.0, 0.0, 0.3669], ["Ga", 0.1667, 0.3333, 0.3669], ["Ga", 0.3333, 0.6667, 0.3669], ["Ga", 0.3333, 0.1667, 0.3669], ["Ga", 0.5, 0.5, 0.3669], ["Ga", 0.6667, 0.8333, 0.3669], ["Ga", 0.5, 0.0, 0.3669], ["Ga", 0.6667, 0.3333, 0.3669], ["Ga", 0.8333, 0.6667, 0.3669], ["Ga", 0.8333, 0.1667, 0.3669], ["N", 0.1667, 0.6667, 0.3536], ["N", 0.3333, 1.0, 0.3536], ["N", 0.1667, 0.1667, 0.3536], ["N", 0.3333, 0.5, 0.3536], ["N", 0.5, 0.8333, 0.3536], ["N", 0.5, 0.3333, 0.3536], ["N", 0.6667, 0.6667, 0.3536], ["N", 0.8333, 1.0, 0.3536], ["N", 0.6667, 0.1667, 0.3536], ["N", 0.8333, 0.5, 0.3536], ["N", 0.0, 0.8333, 0.3536], ["N", 1.0, 0.3333, 0.3536], ["H", 0.3333, 1.0, 0.3325], ["H", 0.1667, 0.1667, 0.3325], ["H", 0.3333, 0.5, 0.3325], ["H", 0.5, 0.8333, 0.3325], ["H", 0.6667, 0.6667, 0.3325], ["H", 0.6667, 0.1667, 0.3325], ["H", 0.8333, 0.5, 0.3325], ["H", 0.0, 0.8333, 0.3325], ["H", 1.0, 0.3333, 0.3325], ["Ga", 0.998, 0.5031, 0.0097], ["Ga", 0.1578, 0.8222, 0.9981], ["Ga", 0.9978, 0.002, 0.0004], ["Ga", 0.1663, 0.3368, 0.0001], ["Ga", 0.3332, 0.6684, 0.0016], ["Ga", 0.327, 0.1666, 0.9972], ["Ga", 0.4966, 0.4984, 0.9988], ["Ga", 0.6655, 0.838, 0.9992], ["Ga", 0.4957, 0.0008, 0.9987], ["Ga", 0.6571, 0.3279, 0.9962], ["Ga", 0.8341, 0.6698, 0.0061], ["Ga", 0.8278, 0.1671, 0.0017], ["N", 0.1679, 0.6663, 0.0155], ["N", 0.3243, 0.9949, 0.0113], ["N", 0.163, 0.1687, 0.0132], ["N", 0.3325, 0.5009, 0.0135], ["N", 0.4993, 0.836, 0.0133], ["N", 0.4972, 0.3338, 0.0124], ["N", 0.6649, 0.6685, 0.0119], ["N", 0.8305, 0.0002, 0.0135], ["N", 0.6622, 0.1684, 0.0132], ["N", 0.8263, 0.4976, 0.0125], ["N", 0.9992, 0.8363, 0.0138], ["N", 0.9973, 0.334, 0.0139], ["Ga", 0.1697, 0.6696, 0.0557], ["Ga", 0.3326, 0.0001, 0.0527], ["Ga", 0.1674, 0.167, 0.0537], ["Ga", 0.3334, 0.4998, 0.054], ["Ga", 0.5006, 0.8349, 0.0539], ["Ga", 0.4992, 0.3328, 0.053], ["Ga", 0.6642, 0.6668, 0.0542], ["Ga", 0.833, 0.9994, 0.0541], ["Ga", 0.6652, 0.1668, 0.0537], ["Ga", 0.8292, 0.4977, 0.0554], ["Ga", 0.0021, 0.8357, 0.0547], ["Ga", 0.0002, 0.3308, 0.0552], ["N", 0.0, 0.5, 0.0672], ["N", 0.1667, 0.8333, 0.0672], ["N", 0.0, 0.0, 0.0672], ["N", 0.1667, 0.3333, 0.0672], ["N", 0.3333, 0.6667, 0.0672], ["N", 0.3333, 0.1667, 0.0672], ["N", 0.5, 0.5, 0.0672], ["N", 0.6667, 0.8333, 0.0672], ["N", 0.5, 0.0, 0.0672], ["N", 0.6667, 0.3333, 0.0672], ["N", 0.8333, 0.6667, 0.0672], ["N", 0.8333, 0.1667, 0.0672], ["Ga", 0.0, 0.5, 0.1079], ["Ga", 0.1667, 0.8333, 0.1079], ["Ga", 0.0, 0.0, 0.1079], ["Ga", 0.1667, 0.3333, 0.1079], ["Ga", 0.3333, 0.6667, 0.1079], ["Ga", 0.3333, 0.1667, 0.1079], ["Ga", 0.5, 0.5, 0.1079], ["Ga", 0.6667, 0.8333, 0.1079], ["Ga", 0.5, 0.0, 0.1079], ["Ga", 0.6667, 0.3333, 0.1079], ["Ga", 0.8333, 0.6667, 0.1079], ["Ga", 0.8333, 0.1667, 0.1079], ["N", 0.1667, 0.6667, 0.1212], ["N", 0.3333, 1.0, 0.1212], ["N", 0.1667, 0.1667, 0.1212], ["N", 0.3333, 0.5, 0.1212], ["N", 0.5, 0.8333, 0.1212], ["N", 0.5, 0.3333, 0.1212], ["N", 0.6667, 0.6667, 0.1212], ["N", 0.8333, 1.0, 0.1212], ["N", 0.6667, 0.1667, 0.1212], ["N", 0.8333, 0.5, 0.1212], ["N", 0.0, 0.8333, 0.1212], ["N", 1.0, 0.3333, 0.1212], ["Ga", 0.1667, 0.6667, 0.1618], ["Ga", 0.3333, 1.0, 0.1618], ["Ga", 0.1667, 0.1667, 0.1618], ["Ga", 0.3333, 0.5, 0.1618], ["Ga", 0.5, 0.8333, 0.1618], ["Ga", 0.5, 0.3333, 0.1618], ["Ga", 0.6667, 0.6667, 0.1618], ["Ga", 0.8333, 1.0, 0.1618], ["Ga", 0.6667, 0.1667, 0.1618], ["Ga", 0.8333, 0.5, 0.1618], ["Ga", 0.0, 0.8333, 0.1618], ["Ga", 1.0, 0.3333, 0.1618], ["N", 0.0, 0.5, 0.1751], ["N", 0.1667, 0.8333, 0.1751], ["N", 0.0, 0.0, 0.1751], ["N", 0.1667, 0.3333, 0.1751], ["N", 0.3333, 0.6667, 0.1751], ["N", 0.3333, 0.1667, 0.1751], ["N", 0.5, 0.5, 0.1751], ["N", 0.6667, 0.8333, 0.1751], ["N", 0.5, 0.0, 0.1751], ["N", 0.6667, 0.3333, 0.1751], ["N", 0.8333, 0.6667, 0.1751], ["N", 0.8333, 0.1667, 0.1751], ["Ga", 0.0, 0.5, 0.2157], ["Ga", 0.1667, 0.8333, 0.2157], ["Ga", 0.0, 0.0, 0.2157], ["Ga", 0.1667, 0.3333, 0.2157], ["Ga", 0.3333, 0.6667, 0.2157], ["Ga", 0.3333, 0.1667, 0.2157], ["Ga", 0.5, 0.5, 0.2157], ["Ga", 0.6667, 0.8333, 0.2157], ["Ga", 0.5, 0.0, 0.2157], ["Ga", 0.6667, 0.3333, 0.2157], ["Ga", 0.8333, 0.6667, 0.2157], ["Ga", 0.8333, 0.1667, 0.2157], ["N", 0.1667, 0.6667, 0.229], ["N", 0.3333, 1.0, 0.229], ["N", 0.1667, 0.1667, 0.229], ["N", 0.3333, 0.5, 0.229], ["N", 0.5, 0.8333, 0.229], ["N", 0.5, 0.3333, 0.229], ["N", 0.6667, 0.6667, 0.229], ["N", 0.8333, 1.0, 0.229], ["N", 0.6667, 0.1667, 0.229], ["N", 0.8333, 0.5, 0.229], ["N", 0.0, 0.8333, 0.229], ["N", 1.0, 0.3333, 0.229], ["H", 0.3333, 1.0, 0.2502], ["H", 0.1667, 0.1667, 0.2502], ["H", 0.3333, 0.5, 0.2502], ["H", 0.5, 0.8333, 0.2502], ["H", 0.6667, 0.6667, 0.2502], ["H", 0.6667, 0.1667, 0.2502], ["H", 0.8333, 0.5, 0.2502], ["H", 0.0, 0.8333, 0.2502], ["H", 1.0, 0.3333, 0.2502], ["O", 0.841, 0.1665, 0.9633], ["O", 0.1518, 0.3465, 0.9612], ["O", 0.3563, 0.6615, 0.6714], ["Hf", 0.3441, 0.1975, 0.766], ["Hf", 0.9693, 0.1067, 0.8747], ["Hf", 0.3751, 0.7238, 0.8204], ["N", 0.7573, 0.4661, 0.733], ["N", 0.9113, 0.2837, 0.7305], ["Hf", 0.5337, 0.3608, 0.6337], ["O", 0.3967, 0.9385, 0.6714], ["N", 0.1728, 0.5423, 0.8194], ["N", 0.358, 0.8454, 0.8496], ["Hf", 0.7951, 0.091, 0.7087], ["Hf", 0.2257, 0.8743, 0.7626], ["N", 0.3923, 0.1489, 0.8474], ["N", 0.9113, 0.0337, 0.7361], ["O", 0.681, 0.3266, 0.6183], ["Hf", 0.9244, 0.6345, 0.7527], ["Sr", 0.2183, 0.4416, 0.8723], ["N", 0.3283, 0.1864, 0.9589], ["O", 0.6186, 0.1292, 0.9116], ["O", 0.5278, 0.8496, 0.9125], ["O", 0.6197, 0.0705, 0.8572], ["N", 0.9408, 0.515, 0.7858], ["Hf", 0.0162, 0.2257, 0.7586], ["O", 0.5447, 0.3647, 0.6725], ["O", 0.9338, 0.7074, 0.8994], ["Hf", 0.3412, 0.3501, 0.9346], ["Hf", 0.8094, 0.9179, 0.6523], ["Hf", 0.8958, 0.4188, 0.7033], ["O", 0.8073, 0.6369, 0.6179], ["O", 0.8755, 0.76, 0.7287], ["O", 0.4772, 0.6192, 0.8283], ["Sr", 0.0914, 0.8919, 0.9314], ["N", 0.7344, 0.6427, 0.8434], ["O", 0.1578, 0.2273, 0.912], ["Hf", 0.769, 0.0741, 0.8249], ["Hf", 0.31, 0.9978, 0.6419], ["Hf", 0.9583, 0.6839, 0.6429], ["N", 0.1473, 0.8366, 0.6245], ["O", 0.6513, 0.8447, 0.9602], ["O", 0.9918, 0.0003, 0.9618], ["Hf", 0.4687, 0.0492, 0.8267], ["Sr", 0.4669, 0.7682, 0.7185], ["Hf", 0.4729, 0.6839, 0.94], ["N", 0.1195, 0.6817, 0.7407], ["N", 0.8214, 0.9343, 0.8518], ["N", 0.7431, 0.6632, 0.784], ["O", 0.0162, 0.7954, 0.8389], ["O", 0.2186, 0.0846, 0.6663], ["N", 0.1595, 0.349, 0.6265], ["O", 0.059, 0.4821, 0.8978], ["O", 0.8979, 0.8084, 0.6652], ["Sr", 0.106, 0.6819, 0.8705], ["Sr", 0.0596, 0.9638, 0.7054], ["O", 0.1785, 0.218, 0.8567], ["O", 0.6466, 0.3196, 0.9587], ["Hf", 0.8749, 0.8697, 0.7636], ["O", 0.0854, 0.7347, 0.9652], ["N", 0.8799, 0.4866, 0.8435], ["O", 0.1773, 0.4255, 0.7575], ["O", 0.983, 0.016, 0.6197], ["Sr", 0.8582, 0.2869, 0.6414], ["Sr", 0.0898, 0.5348, 0.9439], ["O", 0.9044, 0.224, 0.7915], ["Hf", 0.148, 0.568, 0.7739], ["Sr", 0.6974, 0.6049, 0.6926], ["Sr", 0.7209, 0.2502, 0.7639], ["Hf", 0.1946, 0.5321, 0.6462], ["O", 0.4848, 0.5227, 0.9606], ["O", 0.5182, 0.0224, 0.9607], ["O", 0.3218, 0.7645, 0.7811], ["O", 0.1619, 0.1729, 0.7752], ["Hf", 0.2875, 0.1393, 0.8827], ["Sr", 0.509, 0.4114, 0.8374], ["Sr", 0.5041, 0.1663, 0.7026], ["O", 0.4551, 0.3123, 0.7348], ["O", 0.3673, 0.5329, 0.9132], ["O", 0.3574, 0.1827, 0.6197], ["Hf", 0.481, 0.1719, 0.9361], ["N", 0.4423, 0.2954, 0.9068], ["N", 0.9261, 0.2341, 0.8492], ["O", 0.8371, 0.9531, 0.7978], ["O", 0.6583, 0.1698, 0.8094], ["O", 0.2808, 0.0288, 0.7357], ["O", 0.5028, 0.5069, 0.6196], ["O", 0.0609, 0.9816, 0.8831], ["O", 0.5582, 0.6183, 0.7326], ["Hf", 0.6008, 0.4989, 0.7548], ["O", 0.0237, 0.5336, 0.6231], ["O", 0.6168, 0.0356, 0.7282], ["N", 0.0402, 0.8446, 0.7762], ["O", 0.7538, 0.243, 0.6853], ["O", 0.8801, 0.5542, 0.6745], ["Hf", 0.8765, 0.6265, 0.8174], ["O", 0.5816, 0.8835, 0.813], ["Hf", 0.9638, 0.3978, 0.8211], ["Hf", 0.4694, 0.958, 0.8862], ["Hf", 0.8859, 0.7928, 0.8693], ["Sr", 0.1185, 0.0351, 0.8197], ["O", 0.354, 0.0429, 0.7897], ["Hf", 0.0053, 0.1615, 0.942], ["Sr", 0.8108, 0.317, 0.8847], ["O", 0.6614, 0.8696, 0.6211], ["O", 0.0505, 0.4471, 0.6758], ["O", 0.4773, 0.9902, 0.6212], ["O", 0.3255, 0.674, 0.9629], ["O", 0.4929, 0.3618, 0.7876], ["N", 0.6519, 0.8888, 0.6781], ["Hf", 0.4868, 0.8388, 0.6497], ["Hf", 0.11, 0.1627, 0.646], ["N", 0.8595, 0.0917, 0.9111], ["Hf", 0.682, 0.0243, 0.9367], ["Hf", 0.6856, 0.7639, 0.8195], ["N", 0.9426, 0.1095, 0.6699], ["O", 0.3411, 0.6888, 0.6199], ["N", 0.3286, 0.9982, 0.9051]]}, "structure_after_r2scan": {"lattice_angstrom": [[9.567, 5.524, 0.0], [-9.567, 5.524, 0.0], [0.0, 0.0, 48.152]], "sites_fractional": [["Ga", 0.0059, 0.5077, 0.584], ["Ga", 0.1635, 0.8306, 0.5856], ["Ga", 0.0018, 0.9989, 0.5821], ["Ga", 0.1719, 0.3361, 0.5872], ["Ga", 0.3352, 0.6701, 0.5825], ["Ga", 0.3367, 0.1676, 0.581], ["Ga", 0.5009, 0.5063, 0.5829], ["Ga", 0.6646, 0.8353, 0.5836], ["Ga", 0.497, 0.9959, 0.5837], ["Ga", 0.6739, 0.3355, 0.5809], ["Ga", 0.8299, 0.665, 0.5812], ["Ga", 0.8351, 0.1655, 0.5737], ["N", 0.1686, 0.6697, 0.5693], ["N", 0.3315, 0.9977, 0.5696], ["N", 0.1686, 0.1696, 0.5702], ["N", 0.3315, 0.4998, 0.5698], ["N", 0.5015, 0.8351, 0.5689], ["N", 0.5046, 0.3369, 0.5692], ["N", 0.6662, 0.6714, 0.5691], ["N", 0.8344, 0.998, 0.5686], ["N", 0.6651, 0.1627, 0.5688], ["N", 0.839, 0.5013, 0.5685], ["N", 0.9997, 0.8326, 0.5693], ["N", 0.0033, 0.3363, 0.5707], ["Ga", 0.1673, 0.6681, 0.5292], ["Ga", 0.3321, 0.9985, 0.5293], ["Ga", 0.1671, 0.168, 0.5294], ["Ga", 0.333, 0.4999, 0.5295], ["Ga", 0.5, 0.8333, 0.5289], ["Ga", 0.5003, 0.3344, 0.5288], ["Ga", 0.6662, 0.6671, 0.5289], ["Ga", 0.833, 0.9966, 0.5278], ["Ga", 0.6636, 0.1655, 0.5278], ["Ga", 0.835, 0.5007, 0.5285], ["Ga", 0.0009, 0.833, 0.5291], ["Ga", 0.0041, 0.3374, 0.5288], ["N", 0.0, 0.5, 0.5155], ["N", 0.1667, 0.8333, 0.5155], ["N", 0.0, 0.0, 0.5155], ["N", 0.1667, 0.3333, 0.5155], ["N", 0.3333, 0.6667, 0.5155], ["N", 0.3333, 0.1667, 0.5155], ["N", 0.5, 0.5, 0.5155], ["N", 0.6667, 0.8333, 0.5155], ["N", 0.5, 0.0, 0.5155], ["N", 0.6667, 0.3333, 0.5155], ["N", 0.8333, 0.6667, 0.5155], ["N", 0.8333, 0.1667, 0.5155], ["Ga", 0.0, 0.5, 0.4748], ["Ga", 0.1667, 0.8333, 0.4748], ["Ga", 0.0, 0.0, 0.4748], ["Ga", 0.1667, 0.3333, 0.4748], ["Ga", 0.3333, 0.6667, 0.4748], ["Ga", 0.3333, 0.1667, 0.4748], ["Ga", 0.5, 0.5, 0.4748], ["Ga", 0.6667, 0.8333, 0.4748], ["Ga", 0.5, 0.0, 0.4748], ["Ga", 0.6667, 0.3333, 0.4748], ["Ga", 0.8333, 0.6667, 0.4748], ["Ga", 0.8333, 0.1667, 0.4748], ["N", 0.1667, 0.6667, 0.4615], ["N", 0.3333, 1.0, 0.4615], ["N", 0.1667, 0.1667, 0.4615], ["N", 0.3333, 0.5, 0.4615], ["N", 0.5, 0.8333, 0.4615], ["N", 0.5, 0.3333, 0.4615], ["N", 0.6667, 0.6667, 0.4615], ["N", 0.8333, 1.0, 0.4615], ["N", 0.6667, 0.1667, 0.4615], ["N", 0.8333, 0.5, 0.4615], ["N", 0.0, 0.8333, 0.4615], ["N", 1.0, 0.3333, 0.4615], ["Ga", 0.1667, 0.6667, 0.4209], ["Ga", 0.3333, 1.0, 0.4209], ["Ga", 0.1667, 0.1667, 0.4209], ["Ga", 0.3333, 0.5, 0.4209], ["Ga", 0.5, 0.8333, 0.4209], ["Ga", 0.5, 0.3333, 0.4209], ["Ga", 0.6667, 0.6667, 0.4209], ["Ga", 0.8333, 1.0, 0.4209], ["Ga", 0.6667, 0.1667, 0.4209], ["Ga", 0.8333, 0.5, 0.4209], ["Ga", 0.0, 0.8333, 0.4209], ["Ga", 1.0, 0.3333, 0.4209], ["N", 0.0, 0.5, 0.4076], ["N", 0.1667, 0.8333, 0.4076], ["N", 0.0, 0.0, 0.4076], ["N", 0.1667, 0.3333, 0.4076], ["N", 0.3333, 0.6667, 0.4076], ["N", 0.3333, 0.1667, 0.4076], ["N", 0.5, 0.5, 0.4076], ["N", 0.6667, 0.8333, 0.4076], ["N", 0.5, 0.0, 0.4076], ["N", 0.6667, 0.3333, 0.4076], ["N", 0.8333, 0.6667, 0.4076], ["N", 0.8333, 0.1667, 0.4076], ["Ga", 0.0, 0.5, 0.3669], ["Ga", 0.1667, 0.8333, 0.3669], ["Ga", 0.0, 0.0, 0.3669], ["Ga", 0.1667, 0.3333, 0.3669], ["Ga", 0.3333, 0.6667, 0.3669], ["Ga", 0.3333, 0.1667, 0.3669], ["Ga", 0.5, 0.5, 0.3669], ["Ga", 0.6667, 0.8333, 0.3669], ["Ga", 0.5, 0.0, 0.3669], ["Ga", 0.6667, 0.3333, 0.3669], ["Ga", 0.8333, 0.6667, 0.3669], ["Ga", 0.8333, 0.1667, 0.3669], ["N", 0.1667, 0.6667, 0.3536], ["N", 0.3333, 1.0, 0.3536], ["N", 0.1667, 0.1667, 0.3536], ["N", 0.3333, 0.5, 0.3536], ["N", 0.5, 0.8333, 0.3536], ["N", 0.5, 0.3333, 0.3536], ["N", 0.6667, 0.6667, 0.3536], ["N", 0.8333, 1.0, 0.3536], ["N", 0.6667, 0.1667, 0.3536], ["N", 0.8333, 0.5, 0.3536], ["N", 0.0, 0.8333, 0.3536], ["N", 1.0, 0.3333, 0.3536], ["H", 0.3333, 1.0, 0.3325], ["H", 0.1667, 0.1667, 0.3325], ["H", 0.3333, 0.5, 0.3325], ["H", 0.5, 0.8333, 0.3325], ["H", 0.6667, 0.6667, 0.3325], ["H", 0.6667, 0.1667, 0.3325], ["H", 0.8333, 0.5, 0.3325], ["H", 0.0, 0.8333, 0.3325], ["H", 1.0, 0.3333, 0.3325], ["Ga", 0.0033, 0.5207, 0.0021], ["Ga", 0.1565, 0.814, 0.0011], ["Ga", 0.9997, 0.9986, 0.0005], ["Ga", 0.1652, 0.3346, 0.9996], ["Ga", 0.3358, 0.6665, 0.0016], ["Ga", 0.3284, 0.1652, 0.9975], ["Ga", 0.4981, 0.4955, 0.9987], ["Ga", 0.6681, 0.8362, 0.9991], ["Ga", 0.4992, 0.9984, 0.999], ["Ga", 0.6588, 0.3257, 0.9969], ["Ga", 0.8352, 0.6653, 0.0046], ["Ga", 0.8319, 0.169, 0.0004], ["N", 0.1752, 0.6657, 0.017], ["N", 0.3255, 0.9918, 0.0113], ["N", 0.1631, 0.1671, 0.0134], ["N", 0.3339, 0.4979, 0.0133], ["N", 0.5022, 0.8338, 0.0135], ["N", 0.4982, 0.3317, 0.0129], ["N", 0.6669, 0.6666, 0.012], ["N", 0.8335, 0.0004, 0.0134], ["N", 0.6651, 0.1658, 0.0135], ["N", 0.8255, 0.4946, 0.0134], ["N", 0.9996, 0.8328, 0.0142], ["N", 0.9992, 0.343, 0.0118], ["Ga", 0.1684, 0.6669, 0.0559], ["Ga", 0.3328, 0.9995, 0.0526], ["Ga", 0.1671, 0.1672, 0.0535], ["Ga", 0.3332, 0.4993, 0.0536], ["Ga", 0.5004, 0.8343, 0.0537], ["Ga", 0.4998, 0.333, 0.053], ["Ga", 0.665, 0.6666, 0.0537], ["Ga", 0.8331, 1.0, 0.0537], ["Ga", 0.6662, 0.1668, 0.0534], ["Ga", 0.8311, 0.4971, 0.0543], ["Ga", 0.001, 0.8347, 0.0548], ["Ga", 0.0003, 0.3347, 0.0532], ["N", 0.0, 0.5, 0.0672], ["N", 0.1667, 0.8333, 0.0672], ["N", 0.0, 0.0, 0.0672], ["N", 0.1667, 0.3333, 0.0672], ["N", 0.3333, 0.6667, 0.0672], ["N", 0.3333, 0.1667, 0.0672], ["N", 0.5, 0.5, 0.0672], ["N", 0.6667, 0.8333, 0.0672], ["N", 0.5, 0.0, 0.0672], ["N", 0.6667, 0.3333, 0.0672], ["N", 0.8333, 0.6667, 0.0672], ["N", 0.8333, 0.1667, 0.0672], ["Ga", 0.0, 0.5, 0.1079], ["Ga", 0.1667, 0.8333, 0.1079], ["Ga", 0.0, 0.0, 0.1079], ["Ga", 0.1667, 0.3333, 0.1079], ["Ga", 0.3333, 0.6667, 0.1079], ["Ga", 0.3333, 0.1667, 0.1079], ["Ga", 0.5, 0.5, 0.1079], ["Ga", 0.6667, 0.8333, 0.1079], ["Ga", 0.5, 0.0, 0.1079], ["Ga", 0.6667, 0.3333, 0.1079], ["Ga", 0.8333, 0.6667, 0.1079], ["Ga", 0.8333, 0.1667, 0.1079], ["N", 0.1667, 0.6667, 0.1212], ["N", 0.3333, 1.0, 0.1212], ["N", 0.1667, 0.1667, 0.1212], ["N", 0.3333, 0.5, 0.1212], ["N", 0.5, 0.8333, 0.1212], ["N", 0.5, 0.3333, 0.1212], ["N", 0.6667, 0.6667, 0.1212], ["N", 0.8333, 1.0, 0.1212], ["N", 0.6667, 0.1667, 0.1212], ["N", 0.8333, 0.5, 0.1212], ["N", 0.0, 0.8333, 0.1212], ["N", 1.0, 0.3333, 0.1212], ["Ga", 0.1667, 0.6667, 0.1618], ["Ga", 0.3333, 1.0, 0.1618], ["Ga", 0.1667, 0.1667, 0.1618], ["Ga", 0.3333, 0.5, 0.1618], ["Ga", 0.5, 0.8333, 0.1618], ["Ga", 0.5, 0.3333, 0.1618], ["Ga", 0.6667, 0.6667, 0.1618], ["Ga", 0.8333, 1.0, 0.1618], ["Ga", 0.6667, 0.1667, 0.1618], ["Ga", 0.8333, 0.5, 0.1618], ["Ga", 0.0, 0.8333, 0.1618], ["Ga", 1.0, 0.3333, 0.1618], ["N", 0.0, 0.5, 0.1751], ["N", 0.1667, 0.8333, 0.1751], ["N", 0.0, 0.0, 0.1751], ["N", 0.1667, 0.3333, 0.1751], ["N", 0.3333, 0.6667, 0.1751], ["N", 0.3333, 0.1667, 0.1751], ["N", 0.5, 0.5, 0.1751], ["N", 0.6667, 0.8333, 0.1751], ["N", 0.5, 0.0, 0.1751], ["N", 0.6667, 0.3333, 0.1751], ["N", 0.8333, 0.6667, 0.1751], ["N", 0.8333, 0.1667, 0.1751], ["Ga", 0.0, 0.5, 0.2157], ["Ga", 0.1667, 0.8333, 0.2157], ["Ga", 0.0, 0.0, 0.2157], ["Ga", 0.1667, 0.3333, 0.2157], ["Ga", 0.3333, 0.6667, 0.2157], ["Ga", 0.3333, 0.1667, 0.2157], ["Ga", 0.5, 0.5, 0.2157], ["Ga", 0.6667, 0.8333, 0.2157], ["Ga", 0.5, 0.0, 0.2157], ["Ga", 0.6667, 0.3333, 0.2157], ["Ga", 0.8333, 0.6667, 0.2157], ["Ga", 0.8333, 0.1667, 0.2157], ["N", 0.1667, 0.6667, 0.229], ["N", 0.3333, 1.0, 0.229], ["N", 0.1667, 0.1667, 0.229], ["N", 0.3333, 0.5, 0.229], ["N", 0.5, 0.8333, 0.229], ["N", 0.5, 0.3333, 0.229], ["N", 0.6667, 0.6667, 0.229], ["N", 0.8333, 1.0, 0.229], ["N", 0.6667, 0.1667, 0.229], ["N", 0.8333, 0.5, 0.229], ["N", 0.0, 0.8333, 0.229], ["N", 1.0, 0.3333, 0.229], ["H", 0.3333, 1.0, 0.2502], ["H", 0.1667, 0.1667, 0.2502], ["H", 0.3333, 0.5, 0.2502], ["H", 0.5, 0.8333, 0.2502], ["H", 0.6667, 0.6667, 0.2502], ["H", 0.6667, 0.1667, 0.2502], ["H", 0.8333, 0.5, 0.2502], ["H", 0.0, 0.8333, 0.2502], ["H", 1.0, 0.3333, 0.2502], ["O", 0.8446, 0.1523, 0.9625], ["O", 0.1507, 0.3282, 0.961], ["O", 0.3565, 0.6449, 0.6717], ["Hf", 0.3478, 0.1699, 0.7675], ["Hf", 0.9666, 0.0673, 0.8753], ["Hf", 0.383, 0.6854, 0.8228], ["N", 0.7616, 0.4372, 0.7331], ["N", 0.9162, 0.2565, 0.7299], ["Hf", 0.5294, 0.3493, 0.6346], ["O", 0.3964, 0.9236, 0.6717], ["N", 0.1804, 0.5066, 0.8202], ["N", 0.3626, 0.8063, 0.8515], ["Hf", 0.7965, 0.0641, 0.7094], ["Hf", 0.2332, 0.8465, 0.7649], ["N", 0.4113, 0.0972, 0.8547], ["N", 0.9068, 0.0012, 0.7369], ["O", 0.6804, 0.3227, 0.6187], ["Hf", 0.9375, 0.6064, 0.7531], ["Sr", 0.2257, 0.4002, 0.8703], ["N", 0.3323, 0.179, 0.9596], ["O", 0.6198, 0.1162, 0.9117], ["O", 0.5257, 0.8358, 0.9131], ["O", 0.6286, 0.0316, 0.8571], ["N", 0.9538, 0.4844, 0.7854], ["Hf", 0.0182, 0.1958, 0.7585], ["O", 0.5413, 0.347, 0.6731], ["O", 0.9497, 0.6677, 0.9009], ["Hf", 0.3408, 0.336, 0.9343], ["Hf", 0.8091, 0.897, 0.6528], ["Hf", 0.8931, 0.3906, 0.7041], ["O", 0.8124, 0.638, 0.6183], ["O", 0.8878, 0.7337, 0.7293], ["O", 0.4829, 0.579, 0.8332], ["Sr", 0.087, 0.8512, 0.9331], ["N", 0.7452, 0.606, 0.8454], ["O", 0.1575, 0.2083, 0.9121], ["Hf", 0.7701, 0.0364, 0.8248], ["Hf", 0.3115, 0.9859, 0.6426], ["Hf", 0.9588, 0.6698, 0.6436], ["N", 0.1486, 0.8259, 0.6249], ["O", 0.6491, 0.8307, 0.9607], ["O", 0.9946, 0.9791, 0.9623], ["Hf", 0.4686, 0.0039, 0.8271], ["Sr", 0.4704, 0.7414, 0.7198], ["Hf", 0.4691, 0.6717, 0.9401], ["N", 0.1338, 0.6582, 0.7419], ["N", 0.8256, 0.8929, 0.8534], ["N", 0.7486, 0.6281, 0.7857], ["O", 0.0246, 0.7627, 0.8408], ["O", 0.2187, 0.0701, 0.6671], ["N", 0.1586, 0.3344, 0.6267], ["O", 0.059, 0.436, 0.8951], ["O", 0.9034, 0.7923, 0.6667], ["Sr", 0.1124, 0.6395, 0.8692], ["Sr", 0.0664, 0.9435, 0.7075], ["O", 0.1805, 0.1692, 0.8568], ["O", 0.6483, 0.311, 0.9597], ["Hf", 0.8716, 0.8313, 0.7645], ["O", 0.0412, 0.6682, 0.9728], ["N", 0.8823, 0.4472, 0.8422], ["O", 0.182, 0.3955, 0.758], ["O", 0.9859, 0.0042, 0.62], ["Sr", 0.8547, 0.2771, 0.6422], ["Sr", 0.099, 0.5062, 0.9392], ["O", 0.9043, 0.1889, 0.791], ["Hf", 0.1608, 0.5414, 0.7749], ["Sr", 0.7073, 0.5865, 0.6946], ["Sr", 0.7257, 0.2223, 0.7647], ["Hf", 0.1944, 0.5175, 0.6466], ["O", 0.485, 0.513, 0.9606], ["O", 0.5229, 0.0136, 0.9615], ["O", 0.3286, 0.7413, 0.7845], ["O", 0.1632, 0.1419, 0.775], ["Hf", 0.2854, 0.1048, 0.8849], ["Sr", 0.5286, 0.3718, 0.8404], ["Sr", 0.5073, 0.1468, 0.7041], ["O", 0.4557, 0.2888, 0.7363], ["O", 0.3514, 0.5169, 0.9149], ["O", 0.356, 0.1717, 0.62], ["Hf", 0.4848, 0.1595, 0.9369], ["N", 0.4392, 0.2765, 0.9068], ["N", 0.9325, 0.1945, 0.8483], ["O", 0.8421, 0.9154, 0.7993], ["O", 0.6526, 0.1217, 0.8082], ["O", 0.2918, 0.0029, 0.7381], ["O", 0.5051, 0.5003, 0.6206], ["O", 0.0562, 0.9461, 0.8886], ["O", 0.5729, 0.5999, 0.7352], ["Hf", 0.607, 0.4695, 0.7562], ["O", 0.0241, 0.5218, 0.6229], ["O", 0.6177, 0.01, 0.7289], ["N", 0.0409, 0.8076, 0.7775], ["O", 0.7513, 0.2188, 0.6857], ["O", 0.8808, 0.5294, 0.6734], ["Hf", 0.887, 0.5959, 0.8176], ["O", 0.5854, 0.8412, 0.8146], ["Hf", 0.9719, 0.3613, 0.8204], ["Hf", 0.4664, 0.946, 0.886], ["Hf", 0.8942, 0.7538, 0.8714], ["Sr", 0.1078, 0.996, 0.8188], ["O", 0.3429, 0.014, 0.7937], ["Hf", 0.0061, 0.1385, 0.9414], ["Sr", 0.8133, 0.2786, 0.8825], ["O", 0.6646, 0.8642, 0.6213], ["O", 0.0518, 0.4271, 0.6755], ["O", 0.4799, 0.9845, 0.6215], ["O", 0.3228, 0.6668, 0.9632], ["O", 0.5025, 0.3283, 0.7894], ["N", 0.6501, 0.8623, 0.6782], ["Hf", 0.4865, 0.8232, 0.6508], ["Hf", 0.1089, 0.1481, 0.6471], ["N", 0.8579, 0.0647, 0.9115], ["Hf", 0.6818, 0.0078, 0.9359], ["Hf", 0.6902, 0.7251, 0.8224], ["N", 0.9396, 0.0879, 0.6704], ["O", 0.3413, 0.6783, 0.6202], ["N", 0.3257, 0.9731, 0.9101]]}, "definitions": "The barrier for holes is the channel's valence edge less the insulator's, and that for electrons is the insulator's conduction edge less the channel's. By our own rule, the glass's valence edge passes over one filled level for every 20 anions, which in oxides usually puts it 0.2 to 0.7 eV under the highest, and with nitrogen can put it further. Its conduction edge passes over up to as many empty levels that are spread over fewer than ten atoms.", "run_times": ["r²SCAN and HSE06 on the channel's crystal (4 atoms): 11 s on 16 vCPUs (Intel Xeon).", "melt, quench and vibrations of the glass with PET-MAD, 6 runs (99 atoms): 633 to 1,628 s each on 4 vCPUs (AMD EPYC, Intel Xeon).", "r²SCAN relaxation of the glass in the DFT code, 6 runs (99 atoms): 252 to 571 s each on 16 vCPUs (Intel Xeon).", "levels of the glass in the DFT code, once with HSE06 and twice with dielectric-dependent PBE0, 6 runs (99 atoms): 800 to 1,305 s each on 16 vCPUs (Intel Xeon).", "melt and quench of the insulator on the channel with PET-MAD, 10 runs (285 atoms): 949 to 1,520 s each on 16 vCPUs (AMD EPYC).", "r²SCAN relaxation of the stack in the DFT code, 10 runs (375 atoms): 633 to 1,257 s each on 16 vCPUs (Intel Xeon)."]}